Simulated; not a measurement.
{"formula": "Cs2Cu2NpTe4", "space_group": "C2/m", "property": "magnetic ground state among collinear orders", "method": {"name": "r²SCAN+rVV10", "program": "dft", "known_error": "On compounds of Ce, Yb and the actinides in our tests, it told rightly whether a magnet has a net moment or is an antiferromagnet in 29 of 41, and gave moments to 30 of 43 that have no magnetic order."}, "notes": ["The moments are spins alone, and a site's is that within a sphere whose radius is about 0.4 of its atom's shortest bond.", "A label such as Te1 counts that element's sites, in the structure's order.", "The values with spin–orbit coupling rest on a further run, with no atom moved and the spins started along c. All the others leave it out. A small change in an actinide's spin doesn't show that the coupling matters little.", "A partly filled 5f shell has several states in r²SCAN, and a calculation can end in one that is up to 0.1 eV per atom above the lowest, with another gap and another ranking of the magnetic orders.", "The moments on neptunium are the spins alone, without the orbital moment, which opposes the spin and is usually as large or larger. The real moments on neptunium, and their order, may be quite different, or they may vanish."], "caution": "Some of these results are doubtful; see the notes after them.", "structure": {"cell": {"a": 15.966, "b": 4.395, "c": 8.886, "beta": 108.2}, "sites": [["Cs", "4i", 0.1378, 0, 0.5578], ["Cu", "4i", 0.3218, 0, 0.0144], ["Np", "2a", 0, 0, 0], ["Te", "4i", 0.1979, 0, 0.1594], ["Te", "4i", 0.4778, 0, 0.2271]], "relaxed_in": "r²SCAN+rVV10", "starting_structure": "a calculated one from the Alexandria database"}, "values": {"magnetic_order": "antiferromagnetic", "kind_of_order_is_decided_in_this_method": true, "net_moment_μB_per_formula_unit": 0.0, "site_moments_μB": {"Np": [3.39, -3.39], "Te1": [0.05, -0.05]}, "with_spin_orbit": {"sizes_of_spin_moments_μB": {"Np": 3.2}}, "without_it_on_the_same_k_points": {"sizes_of_spin_moments_μB": {"Np": 3.39}}, "list_of_orders": [{"order": "the ground state's order (spins opposed in all of the Np–Np pairs at 4.39 Å, half at 8.28 Å and half at 8.89 Å)", "energy_meV_per_magnetic_atom": -15.8}, {"order": "spins opposed in all of the Np–Np pairs at 4.39 Å, half at 8.28 Å and none at 8.89 Å", "energy_meV_per_magnetic_atom": -15.7}, {"order": "spins opposed in all of the Np–Np pairs at 4.39 Å, half at 8.28 Å and all at 8.89 Å", "energy_meV_per_magnetic_atom": -15.2}, {"order": "spins opposed in none of the Np–Np pairs at 4.39 Å, none at 8.28 Å and all at 8.89 Å", "energy_meV_per_magnetic_atom": -1.0}, {"order": "parallel spins", "energy_meV_per_magnetic_atom": 0}]}, "ground_state": {"method": "r²SCAN+rVV10", "program": "dft", "energy_above_hull_meV_per_atom": 0}, "notes_on_the_results": {"notes": ["By their coarse meshes of k-points, the list's energies can be several meV off.", "Spins are opposed in all of the Np–Np pairs at 4.39 Å.", "This is the lowest state found from seven collinear starts. The list's distances and energies, per Np, are from rougher runs with fewer k-points, on the structure relaxed from parallel spins. With the full k-points, and relaxed only where that promised a gain, this state lies 14.9 meV per Np below parallel spins. Relaxing this order promised next to no gain, so its structure is the one to which the parallel start relaxed. The list leaves out further states, from +7.0 up.", "The ground state's band edges weren't searched for again with spin–orbit coupling, so its gap with that may be too wide.", "In r²SCAN+rVV10, a gap as narrow as this crystal's is often half the real one, or less."]}}